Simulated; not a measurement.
{"formula": "Sr4Ti5Si4O22", "space_group": "C2/m", "property": "orbital make-up of the electronic states", "method": {"name": "r²SCAN, with Löwdin's projections of the states", "program": "our DFT code", "known_error": "In our tests on 61 crystals, our DFT code and VASP agreed within 0.05 eV on a centre and 1 point on a share nine times in ten, but another choice of orbitals often changes a share by 10 to 60% of itself, and typically moves a centre by 0.1 eV, or by 0.3 for an early metal's d and 0.7 for a metal's p."}, "notes": ["Our DFT code projects the states on free atoms' orbitals, made orthogonal by Löwdin's method, and our own script averages over energy, so counts and shares are approximate.", "A shell's centre is the mean energy of the middle 80% of its filled states, over all its element's atoms, and its marks are the means around their 10% and 90% points. Its count includes its share of the bonds, so a formally empty shell has one too.", "What a shell has below the lowest energy that is counted, as in the 2s bands of N, O and F, is left out, so its count can be short.", "Energies are from the valence-band top, and states are counted down to −12 eV. A shell may have gaps between its marks, so its centre is a mean and needn't be a level. Weight in a distant band can pull a mark far out, and the centre too.", "The shares of the highest filled and the lowest empty state are means over any states that are degenerate with them. Those within 0.3 eV can differ, since a flatter band nearby can outweigh that state.", "The rest of the states lies in shells that aren't named, such as most elements' outer s, or in no orbital, as between the atoms. Most metals' empty p shells aren't projected on, so their neighbours' counts and shares take in part of that weight.", "The empty d shell of Sr is projected on for the shares, and not for the counts.", "The d shell of Sr is wide enough to take in part of the neighbours' states, so its weight in the filled states can be too high.", "The remaining notes are on the crystal's structure and ground state.", "The gap in r²SCAN is typically 20 to 30% too narrow, by our tests."], "structure": {"cell": {"a": 13.962, "b": 5.631, "c": 11.887, "beta": 114.35}, "sites": [["Sr", "4i", 0.265, 0, 0.233], ["Sr", "4i", 0.4538, 0, 0.7604], ["Ti", "2a", 0, 0, 0], ["Ti", "4h", 0, 0.2574, 0.5], ["Ti", "4i", 0.2265, 0, 0.4995], ["Si", "4i", 0.0943, 0, 0.7701], ["Si", "4i", 0.3427, 0, 0.9534], ["O", "4i", 0.0302, 0, 0.8563], ["O", "4i", 0.0951, 0, 0.5004], ["O", "4i", 0.2215, 0, 0.8449], ["O", "4i", 0.3534, 0, 0.0905], ["O", "4i", 0.4075, 0, 0.5006], ["O", "8j", 0.0635, 0.2348, 0.6819], ["O", "8j", 0.1055, 0.2604, 0.0814], ["O", "8j", 0.2083, 0.2499, 0.3819]], "relaxed_in": "r²SCAN", "starting_structure": "a measured one from the Crystallography Open Database"}, "values": {"filled_shells": {"Ti 3d": {"electrons_per_atom": 1.9, "centre_eV": -3.3, "lower_mark_eV": -5.0, "upper_mark_eV": -1.5}, "Si 3p": {"electrons_per_atom": 0.9, "centre_eV": -4.15, "lower_mark_eV": -6.5, "upper_mark_eV": -1.7}, "O 2p": {"electrons_per_atom": 5.1, "centre_eV": -2.45, "lower_mark_eV": -5.0, "upper_mark_eV": -0.6}}, "shares_within_0.3_eV_of_the_valence_band_top_percent": {"O 2p": 95, "Sr 4d": 1, "Si 3p": 1, "Ti 3d": 1, "the rest": 2}, "shares_within_0.3_eV_of_the_conduction_band_bottom_percent": {"Ti 3d": 86, "O 2p": 11, "the rest": 3}, "shares_of_the_highest_filled_state_percent": {"O 2p": 97, "Sr 4d": 1, "Si 3p": 1, "the rest": 1}, "shares_of_the_lowest_empty_state_percent": {"Ti 3d": 88, "O 2p": 8, "the rest": 3}}, "ground_state": {"method": "r²SCAN", "program": "our DFT code", "energy_above_hull_meV_per_atom": 0, "magnetic_order": "none"}, "run_times": {"this_property": ["Our DFT code, r²SCAN single point with density of states, 2 runs (35 atoms, 5×5×5 k-mesh, 11×11×11 k-mesh for the density of states): 2.1 to 2.8 min each on 16 vCPUs (AMD EPYC).", "Of these, the runs added for the analysis of the shells (methods run: r²SCAN) used 45 vCPU-minutes.", "Of these, the runs added for the analysis of the band edges (methods run: r²SCAN) used 34 vCPU-minutes.", "A calculation may also rest on runs that weren't added for it."]}}